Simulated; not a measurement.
{"formula": "ZrWFe4", "space_group": "F-43m", "property": "electric field gradients and quadrupole couplings", "method": {"name": "r²SCAN", "program": "dft", "known_error": "In our tests on 74 crystals, none a known magnet or with a U, 83 quadrupole couplings lay typically 10% from the measured ones, but small ones can be far off, and in four salts with nearly degenerate d orbitals Fe's Mössbauer splittings were mostly 1.6 to 3 times too large."}, "notes": ["The gradients are for atoms at rest. Vzz is the tensor's principal value of largest size.", "Spin–orbit coupling is left out, which can move the gradients at and beside W. In our tests it moved some heavy elements' by next to nothing, and Bi's in Bi₂Se₃ by over half.", "The gradients are those of the magnetic state, whose order, uneven filling of the orbitals or slight distortion can give a site a gradient or an asymmetry that the structure's symmetry forbids. Where it makes a site's atoms differ, the largest is given.", "The remaining notes are on the crystal's structure and ground state.", "r²SCAN puts the magnetic metals Cr, Fe and Co too low in energy beside many of their compounds, so one that has been made can seem unstable, most of all where that element is among its competing phases.", "r²SCAN can give a metal moments that are too large, or that the real one lacks, and can choose the wrong order."], "values": {"sites": {"Zr": {"Vzz_1e21_V_per_m2": 0.0}, "W": {"Vzz_1e21_V_per_m2": 0.0}, "Fe": {"Vzz_1e21_V_per_m2": -4.62, "asymmetry": 0.0, "Vzz_axis": "along ⟨111⟩"}}}, "structure": {"cell": {"a": 6.929}, "sites": [["Zr", "4a", 0, 0, 0], ["W", "4c", 0.25, 0.25, 0.25], ["Fe", "16e", 0.6243, 0.6243, 0.6243]], "relaxed_in": "r²SCAN", "starting_structure": "a calculated one from the Alexandria database"}, "ground_state": {"method": "r²SCAN", "program": "dft", "energy_above_hull_meV_per_atom": 159, "magnetic_order": "ferromagnetic"}, "notes_on_the_results": {"notes": ["Among the atoms of Fe, Vzz lies along 4 different directions.", "By Löwdin's projections, Fe's d orbitals hold 6.73 electrons, and dxy + dx²−y² − (dxz + dyz)/2 − dz² is −0.09, with z along the axis of Vzz. These counts move charge from anions to cations, so they compare only between sites with like neighbours, and to about 0.03 electron. A positive imbalance makes Vzz more positive, but uneven p orbitals, which aren't counted, often outweigh it."]}, "run_times": {"this_property": ["r²SCAN single point with electric field gradients (6 atoms, 17×17×17 k-mesh, spin-polarised): 36 s on 16 vCPUs (Intel Xeon).", "r²SCAN single point with electric field gradients (6 atoms, 13×13×13 k-mesh, spin-polarised): 67 s on 4 vCPUs (Intel Xeon).", "r²SCAN single point (6 atoms, 1,024 k-points, spin-polarised): 38 s on 4 vCPUs (Intel Xeon).", "Together these used 17 vCPU-minutes."]}}